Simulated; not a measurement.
{"formula": "NaGa2VO6", "space_group": "C2/c", "property": "spin–orbit splittings at the band edges", "method": {"name": "r²SCAN with spin–orbit coupling", "program": "dft", "known_error": "In our tests on 11 semiconductors with no atom heavier than tellurium, r²SCAN's split-off energies were typically 5% under the measured ones (in Carrier and Wei, arXiv:cond-mat/0403409), while its gaps are usually too narrow, and its spin splittings have had only one test against measurement (Sakano et al., arXiv:1205.3005)."}, "notes": ["The bands, and so the gap, were made self-consistent with spin–orbit coupling, with no atom moved.", "The crystal has an inversion, which with time reversal keeps every level twofold, so no band's spins are split.", "Coordinates of k are in the reciprocal axes of the conventional cell.", "The remaining notes are on the crystal's structure and ground state.", "In a chromate or an alkali metal's vanadate, the gap in r²SCAN can be too wide, as four were by 15 to 23% in our tests."], "values": {"r²SCAN_gap_without_the_coupling_eV": 3.14, "r²SCAN_gap_with_the_coupling_eV": 3.14, "valence_top_at": "near k = (0.5, 0, −0.25)", "conduction_bottom_at": "zone-boundary point k = (0, 1, 0)", "valence_spin_splitting_meV": 0, "valence_spin_splitting_coefficient_α_eV_Å": 0, "conduction_spin_splitting_meV": 0, "conduction_spin_splitting_coefficient_α_eV_Å": 0}, "structure": {"cell": {"a": 9.082, "b": 10.947, "c": 5.848, "beta": 114.77}, "sites": [["Na", "4e", 0, 0.104, 0.25], ["Ga", "8f", 0.1315, 0.4241, 0.1662], ["V", "4e", 0, 0.8143, 0.25], ["O", "8f", 0.096, 0.2653, 0.0231], ["O", "8f", 0.1186, 0.4394, 0.4729], ["O", "8f", 0.1326, 0.0898, 0.699]], "relaxed_in": "r²SCAN", "starting_structure": "a calculated one from the Alexandria database"}, "ground_state": {"method": "r²SCAN", "program": "dft", "energy_above_hull_meV_per_atom": 58, "magnetic_order": "none"}, "notes_on_the_results": {"notes": ["Without the coupling, neither edge is a threefold level that lies clear of the other bands, so no split-off energy is given."]}, "run_times": {"this_property": ["r²SCAN+SOC single point with band energies (20 atoms, 36 k-points, with a search for the band edges over many further k-points): 15 s on 16 vCPUs (Intel Xeon)."]}}